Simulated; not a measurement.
{"formula": "GdRh", "space_group": "Pm-3m", "property": "plasma frequency and Fermi velocity", "method": {"name": "r²SCAN", "program": "The DFT code and BoltzTraP2 26.3.1", "known_error": "In our tests on 28 metals, its plasma frequencies missed the measured ones by 13% in the median and were mostly too high, most of all in the magnets Fe and FeSn, at 1.7 and 2.6 times the measured."}, "notes": ["BoltzTraP2 interpolated the bands from 2660 irreducible k-points. The sums over the Fermi surface are at 300 K, without spin–orbit coupling. The plasma frequency is Drude's, unscreened. All electrons are taken to have one mean free path λ, which isn't calculated. Correlations that make electrons heavier are left out.", "These are the figures of the magnetic order that is given, and can change much with that order.", "The remaining notes are on the crystal's structure and ground state.", "r²SCAN can give a metal moments that are too large, or that the real one lacks, and can choose the wrong order."], "caution": "The crystal's structure or ground state is in some doubt; see the notes after the results.", "values": {"plasma_frequency_eV": 3.89, "rms_fermi_velocity_1e5_m_per_s": 5.41, "resistivity_times_mean_free_path_1e-16_ohm_m2": 19.4, "spin_polarisation_of_current_percent": 21}, "structure": {"cell": {"a": 3.447}, "sites": [["Gd", "1a", 0, 0, 0], ["Rh", "1b", 0.5, 0.5, 0.5]], "relaxed_in": "r²SCAN", "starting_structure": "a measured one from the Crystallography Open Database"}, "ground_state": {"method": "r²SCAN", "program": "dft", "energy_above_hull_meV_per_atom": 0, "magnetic_order": "ferromagnetic"}, "notes_on_the_results": {"notes": ["The mean plasma frequency is 3.03 eV for the majority spin and 2.44 eV for the minority spin, which add in squares. In these sums the two spins have 0.20 and 0.20 states per eV and atom, with root-mean-square velocities of 5.94 and 4.81 × 10⁵ m/s. With one relaxation time, the current's spin polarisation is 21%, in favour of the majority spin.", "The remaining notes are on the crystal's structure and ground state.", "Learned potentials relaxed some other structures of this formula and put them higher, and DFT didn't calculate them, so one may still be lower."]}, "run_times": {"this_property": ["r²SCAN single point with band energies, 11 runs (2 atoms, 5,488 k-points, spin-polarised): from 16 s (bands at 85 k-points) to 57 s (bands at 1,120 k-points) on 4 vCPUs, summing to 4.9 min.", "BoltzTraP2, band interpolation and Boltzmann transport, 5 runs (2 atoms, 7 bands): from 11 s (85 irreducible k-points) to 1.9 min (2,660 irreducible k-points) on 4 vCPUs (Intel Xeon), summing to 3.0 min.", "Together these used 32 vCPU-minutes."]}}